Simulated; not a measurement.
{"formula": "La2Ni3In5", "space_group": "Cmc2_1", "property": "Bader charges", "method": {"name": "r²SCAN, with Bader's analysis of the density", "program": "our DFT code", "known_error": "In our tests on over 100 crystals, our DFT code's and VASP's mean charges of an element differed by 0.01 e in the median, and by about 0.3 e at most, in perchlorates, where our DFT code's match a calculation with all the electrons."}, "notes": ["Sites are numbered by element in the order of the structure's list, and are given only where an element's atoms differ by 0.05 e or more.", "A Bader charge is not an oxidation state: in a salt it's usually smaller, and in an alloy it also counts how the atoms share the space.", "Our own script averages the atoms' charges, and gives any maximum of the density on a bond between two like atoms of a non-metal or metalloid to those atoms.", "Electrons between the atoms, as in an electride, count as an atom's unless the density has a maximum there."], "structure": {"cell": {"a": 4.477, "b": 25.999, "c": 7.316}, "sites": [["La", "4a", 0, 0.0317, 0], ["La", "4a", 0, 0.3267, 0.1045], ["Ni", "4a", 0, 0.1094, 0.7681], ["Ni", "4a", 0, 0.2689, 0.6132], ["Ni", "4a", 0, 0.452, 0.7929], ["In", "4a", 0, 0.0941, 0.4009], ["In", "4a", 0, 0.2055, 0.9121], ["In", "4a", 0, 0.2108, 0.3089], ["In", "4a", 0, 0.3704, 0.5688], ["In", "4a", 0, 0.4507, 0.1655]], "relaxed_in": "r²SCAN", "starting_structure": "a calculated one from the Alexandria database"}, "values": {"mean_charges_e": {"La": 1.35, "Ni": -0.73, "In": -0.1}, "charges_of_unlike_sites_e": {"Ni1": -0.77, "Ni2": -0.65, "Ni3": -0.77, "In1": -0.16, "In2": -0.04, "In3": -0.13, "In4": 0.05, "In5": -0.23}, "mean_basin_volumes_Å3": {"La": 22.3, "Ni": 17.9, "In": 22.9}}, "ground_state": {"method": "r²SCAN", "program": "our DFT code", "energy_above_hull_meV_per_atom": 43, "magnetic_order": "none"}, "run_times": {"this_property": ["Our DFT code, r²SCAN single point with Bader charges (20 atoms, 288 k-points): 1.7 min on 16 vCPUs (Intel Xeon)."]}}